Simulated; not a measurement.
{"formula": "EuNi2Sb2", "space_group": "I4/mmm", "property": "Mössbauer parameters", "of": {"nucleus": "151Eu"}, "method": {"name": "r²SCAN", "program": "dft", "known_error": "In our tests its isomer shifts missed 26 measured ones by 1.3 mm/s on average, of a range of 14."}, "notes": ["The parameters are for atoms at rest. Velocities are for the γ ray of 21.54 keV. The coupling is eQVzz, for the ground level's tabulated quadrupole moment Q of +903 mb (Stone, IAEA, INDC(NDS)-0833, 2021).", "The isomer shift is against EuF₃, from the density at the nucleus by a straight line that is fitted to the measured shifts of 26 sites. It spreads the shifts of Eu(II) about half as widely again as they are measured. For Eu(III) it has held only in oxides and a fluoride. Beside Cl and Br, r²SCAN left that ion partly divalent, and its shift 4 mm/s too low. We haven't compared this nucleus's calculated couplings with measured ones.", "Spin–orbit coupling is left out, which can move the gradients at and beside Eu and Sb. In our tests it moved some heavy elements' by next to nothing, and Bi's in Bi₂Se₃ by over half.", "The gradients are those of the magnetic state, whose order, uneven filling of the orbitals or slight distortion can give a site a gradient or an asymmetry that the structure's symmetry forbids.", "In a metal, Eu that is really trivalent or of intermediate valence can come out too nearly divalent, with a shift that is several mm/s too low.", "The remaining notes are on the crystal's structure and ground state.", "A real form can lie above another if it is made at high pressure or temperature. DFT can also misrank two forms, as r²SCAN puts rutile above anatase, and hcp Co above bcc.", "r²SCAN puts Eu's filled 4f levels too high, which narrows the gap of a compound of divalent Eu or closes it, and its volume can be 5% too small.", "r²SCAN can choose the wrong magnetic order in a metal."], "caution": "The crystal's structure or ground state is in some doubt; see the notes after the results.", "structure": {"cell": {"a": 4.378, "c": 10.713}, "sites": [["Eu", "2a", 0, 0, 0], ["Ni", "4d", 0, 0.5, 0.25], ["Sb", "4e", 0, 0, 0.3621]], "relaxed_in": "r²SCAN", "starting_structure": "a calculated one from the Materials Project"}, "values": {"sites": {"Eu": {"isomer_shift_mm_per_s": -10.9, "quadrupole_coupling_mm_per_s": -3.06, "Vzz_1e21_V_per_m2": -2.44, "asymmetry": 0, "Vzz_axis": "along c"}}}, "ground_state": {"method": "r²SCAN", "program": "dft", "energy_above_hull_meV_per_atom": 24, "magnetic_order": "antiferromagnetic"}, "notes_on_the_results": {"notes": ["No hyperfine field is given, since in our tests at Eu and Gd its contact part was 3 to 8 times the whole measured field.", "The remaining notes are on the crystal's structure and ground state.", "The crystal lies 24 meV per atom above another structure of this formula, one built by analogy with a form of PrNi₂Sb₂, in space group P4/nmm.", "Spin–orbit coupling takes the ground state's density of states at the Fermi level from 0.56 to 0.68 per eV per atom."]}, "run_times": {"this_property": ["r²SCAN single point with electric field gradients, 2 runs (10 atoms, spin-polarised): 35 s (968 k-points) and 52 s (1,960 k-points) on 16 vCPUs (AMD EPYC)."]}}